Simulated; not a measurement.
{"series": "Wet etching by H₂O₂, as an oxidant, with 6 further water molecules: Si–SiH₃, with H or OH on the centre", "what_changes": "the number of OH groups on the centre", "about": "These values are gathered from the members' own records, and the series may have further members that aren't given here. A pair of members is compared in the methods that have both. The methods disagree on it if two put it in opposite orders, each by more than any stated margin, and it's otherwise too close to tell if one is within that margin. Signs are counted likewise. A percentage is null where the mean size is within the margin. Agreement between methods doesn't show that they're right.", "quantities": [{"quantity": "the free-energy barrier at 25 °C, in kJ/mol, as the largest rise from the separate reactants, their complex or an intermediate", "methods_and_checks": ["Each cluster is a free molecule, whose name gives the bond that breaks after a dash, or as atoms 1 and 2 of its SMILES, and one step's rate isn't a film's etch rate. The functionals' values are def2-TZVPD single points by PySCF 2.15.1, in SMD water unless another continuum is named, on B3LYP-D4's structures, which a learned potential proposed, and with B3LYP-D4's vibrations. Any CCSD(T) is Psi4 1.11's DLPNO, with MP2's correction to the basis limit and ωB97M-V's solvation. The separate reactants are the cluster alone, and the etchant with its waters, each at 1 mol/L but for water, which is pure. Every method's barrier is along the path whose top is the lowest found by ωB97M-V, though it may start from a minimum beside that path, and every method's highest free energy is on that same path, which needn't be the lowest by the other methods. These calculations missed their check against measurements. ωB97M-V's barriers are 13 kJ/mol (17%) off on average for molecules in water, and order 49 of 53 clearly different pairs rightly, but its differences are about as far off as the measured ones are large. Against films' etch rates it's 27 kJ/mol (30%) off for Si, Ge and their compounds, and 44 (54%) too low for metals' oxides. It orders only 24 of 35 clear pairs of films rightly, and wrongly makes nitride faster than silica in dilute HF, and Ge slower than Si in H₂O₂.", "In our oxidations by peroxides, ωB97M-V is on average 14 kJ/mol (about 12% of the barrier) above CCSD(T) at 100 highest saddles whose O–O is over 1.7 Å, by up to 49, but on average level with it at 292 shorter ones. So a barrier with a long O–O is probably too high, and its choice between two mechanisms with unlike O–O lengths is unreliable.", "The products' complex is the lowest oxidised form that was found, which may lie further steps beyond the last saddle."], "members": [{"member": "SiH₃–SiH₃", "note": "Oxidation in several steps.", "ωB97M-V": 129.3, "PBE0-D3(BJ)": 111.9, "LC-ωPBE-D3(BJ)": 152.8, "ωB97M-V in C-PCM": 137.8}, {"member": "Si(OH)₃–SiH₃", "note": "Oxidation in several steps.", "ωB97M-V": 94.5, "PBE0-D3(BJ)": 80.5, "r²SCAN-D4": 54.6, "LC-ωPBE-D3(BJ)": 115.2, "ωB97M-V in C-PCM": 99.1}]}, {"quantity": "the path's highest free energy above the separate reactants at 25 °C, in kJ/mol", "methods_and_checks": ["Each cluster is a free molecule, whose name gives the bond that breaks after a dash, or as atoms 1 and 2 of its SMILES, and one step's rate isn't a film's etch rate. The functionals' values are def2-TZVPD single points by PySCF 2.15.1, in SMD water unless another continuum is named, on B3LYP-D4's structures, which a learned potential proposed, and with B3LYP-D4's vibrations. Any CCSD(T) is Psi4 1.11's DLPNO, with MP2's correction to the basis limit and ωB97M-V's solvation. The separate reactants are the cluster alone, and the etchant with its waters, each at 1 mol/L but for water, which is pure. Every method's barrier is along the path whose top is the lowest found by ωB97M-V, though it may start from a minimum beside that path, and every method's highest free energy is on that same path, which needn't be the lowest by the other methods. These calculations missed their check against measurements. ωB97M-V's barriers are 13 kJ/mol (17%) off on average for molecules in water, and order 49 of 53 clearly different pairs rightly, but its differences are about as far off as the measured ones are large. Against films' etch rates it's 27 kJ/mol (30%) off for Si, Ge and their compounds, and 44 (54%) too low for metals' oxides. It orders only 24 of 35 clear pairs of films rightly, and wrongly makes nitride faster than silica in dilute HF, and Ge slower than Si in H₂O₂.", "In our oxidations by peroxides, ωB97M-V is on average 14 kJ/mol (about 12% of the barrier) above CCSD(T) at 100 highest saddles whose O–O is over 1.7 Å, by up to 49, but on average level with it at 292 shorter ones. So a barrier with a long O–O is probably too high, and its choice between two mechanisms with unlike O–O lengths is unreliable.", "The products' complex is the lowest oxidised form that was found, which may lie further steps beyond the last saddle."], "members": [{"member": "SiH₃–SiH₃", "ωB97M-V": 129.3, "PBE0-D3(BJ)": 111.9, "LC-ωPBE-D3(BJ)": 152.8, "ωB97M-V in C-PCM": 137.8}, {"member": "Si(OH)₃–SiH₃", "ωB97M-V": 94.5, "PBE0-D3(BJ)": 80.5, "r²SCAN-D4": 54.6, "LC-ωPBE-D3(BJ)": 115.2, "ωB97M-V in C-PCM": 99.1}]}, {"quantity": "the free energy of the whole reaction with the neutral reagent, between separate molecules with no explicit water at 25 °C, in kJ/mol", "methods_and_checks": ["Each cluster is a free molecule, whose name gives the bond that breaks after a dash, or as atoms 1 and 2 of its SMILES, and one step's rate isn't a film's etch rate. The functionals' values are def2-TZVPD single points by PySCF 2.15.1, in SMD water unless another continuum is named, on B3LYP-D4's structures, which a learned potential proposed, and with B3LYP-D4's vibrations. Any CCSD(T) is Psi4 1.11's DLPNO, with MP2's correction to the basis limit and ωB97M-V's solvation. The separate reactants are the cluster alone, and the etchant with its waters, each at 1 mol/L but for water, which is pure.", "Against eight measured equilibria, ωB97M-V's net reactions are 28 kJ/mol (109%) too favourable for the four in which HF replaces a borate's OH, and 6 (47%) off on average for the rest."], "members": [{"member": "SiH₃–SiH₃", "ωB97M-V": -502.7, "PBE0-D3(BJ)": -475.6, "r²SCAN-D4": -489.2, "LC-ωPBE-D3(BJ)": -490.9, "CCSD(T)": -512.1, "ωB97M-V in C-PCM": -504.9}, {"member": "Si(OH)₃–SiH₃", "ωB97M-V": -546.9, "PBE0-D3(BJ)": -521.1, "r²SCAN-D4": -536.5, "LC-ωPBE-D3(BJ)": -535.5, "CCSD(T)": -557.8, "ωB97M-V in C-PCM": -549.1}], "agreement": {"margin": 4.0, "all methods": {"on_each_member's_sign": {"agree": 2, "disagree": 0}, "on_each_pair's_order": {"agree": 1, "disagree": 0}}, "PBE0-D3(BJ) against ωB97M-V": {"on_each_member's_sign": {"agree": 2, "disagree": 0}, "on_each_pair's_order": {"agree": 1, "disagree": 0}, "mean_difference": 26.4, "mean_absolute_difference_as_percent_of_the_mean_size": 5.0, "mean_absolute_difference_in_changes_between_members_as_percent_of_their_mean_size": 2.9}, "r²SCAN-D4 against ωB97M-V": {"on_each_member's_sign": {"agree": 2, "disagree": 0}, "on_each_pair's_order": {"agree": 1, "disagree": 0}, "mean_difference": 11.9, "mean_absolute_difference_as_percent_of_the_mean_size": 2.3, "mean_absolute_difference_in_changes_between_members_as_percent_of_their_mean_size": 7.0}, "LC-ωPBE-D3(BJ) against ωB97M-V": {"on_each_member's_sign": {"agree": 2, "disagree": 0}, "on_each_pair's_order": {"agree": 1, "disagree": 0}, "mean_difference": 11.6, "mean_absolute_difference_as_percent_of_the_mean_size": 2.2, "mean_absolute_difference_in_changes_between_members_as_percent_of_their_mean_size": 0.9}, "CCSD(T) against ωB97M-V": {"on_each_member's_sign": {"agree": 2, "disagree": 0}, "on_each_pair's_order": {"agree": 1, "disagree": 0}, "mean_difference": -10.2, "mean_absolute_difference_as_percent_of_the_mean_size": 1.9, "mean_absolute_difference_in_changes_between_members_as_percent_of_their_mean_size": 3.4}, "ωB97M-V in C-PCM against ωB97M-V": {"on_each_member's_sign": {"agree": 2, "disagree": 0}, "on_each_pair's_order": {"agree": 1, "disagree": 0}, "mean_difference": -2.2, "mean_absolute_difference_as_percent_of_the_mean_size": 0.4, "mean_absolute_difference_in_changes_between_members_as_percent_of_their_mean_size": 0.0}}}]}